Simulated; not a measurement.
{"formula": "Ta6ReTc", "space_group": "I4/mmm", "property": "relaxed structure and formation energy", "method": {"name": "r²SCAN", "program": "dft", "known_error": "On alloys and other crystals with few anions or none in our tests, it missed measured formation enthalpies by 0.05 eV per atom and volumes by 1.5% on average. Its competing phases and elements may have used any of our builds. Put on one zero, their energies agreed within 0.13 meV per atom in nine of ten, but about one magnetic run in fifty ended in another state."}, "notes": ["A learned potential took the relaxation's first steps, and DFT finished it. No distortion of lower symmetry was looked for, except any that an order of spins or orbitals brings, so the crystal may be unstable against one.", "The values with spin–orbit coupling rest on a further run, with no atom moved. All the others leave it out.", "The hull is built from a list of measured and predicted phases of these elements, in the same method. Most of those were relaxed by a learned potential and then loosely by DFT, which in a few left the potential's cell as it was.", "In our tests the cohesive energies of 22 transition metals missed by 0.4 eV per atom on average, and a compound carries its elements' errors in proportion.", "The density takes Tc's mass number as 98.", "The states at the Fermi level are averaged over about 0.1 eV.", "A label such as Ta1 counts that element's sites, in the structure's order.", "The formation energy is relative to bcc Ta, hcp Re and hcp Tc.", "Our list of phases has no other structure of this formula, so none was compared.", "Technetium has no stable isotope, so this crystal is radioactive."], "values": {"formation_energy_eV_per_atom": -0.306, "energy_above_hull_meV_per_atom": 17, "cohesive_energy_eV_per_atom": 8.0, "band_gap_eV": 0.0, "states_at_fermi_level_per_eV_per_atom": 0.56, "unenhanced_sommerfeld_coefficient_mJ_per_K2_per_mol_of_atoms": 1.32, "density_g_per_cm3": 16.71, "volume_Å3_per_atom": 17.01, "magnetic_order": "none", "formation_energy_with_spin_orbit_eV_per_atom": -0.31, "band_gap_with_spin_orbit_eV": 0.0, "states_at_fermi_level_with_spin_orbit_per_eV_per_atom": 0.58, "dimensions_of_bonding": 3, "is_polar": false, "nearest_neighbours_Å": {"Ta–Re": 2.76, "Ta–Tc": 2.76, "Ta–Ta": 2.85}, "neighbours": {"Ta1": "12 Ta (4 at 2.85, 4 at 2.86 and 4 at 3.20 Å), 1 Re at 3.30 Å and 1 Tc at 3.32 Å", "Ta2": "2 Re at 2.76 Å, 2 Tc at 2.76 Å and 10 Ta at 2.85 to 3.48 Å", "Re": "10 Ta (8 at 2.76 and 2 at 3.30 Å) and 4 Tc at 3.20 Å", "Tc": "10 Ta (8 at 2.76 and 2 at 3.32 Å) and 4 Re at 3.20 Å"}, "lowest_mixture_of_other_formulas": [{"formula": "Ta2Re", "space_group": "I4/mmm", "share_of_atoms": 0.375, "formation_energy_eV_per_atom": -0.409, "structure_is_from": "Alexandria"}, {"formula": "Ta2Tc", "space_group": "I4/mmm", "share_of_atoms": 0.375, "formation_energy_eV_per_atom": -0.446, "structure_is_from": "Alexandria"}, {"formula": "Ta", "space_group": "P-42_1m", "share_of_atoms": 0.25, "formation_energy_eV_per_atom": -0.01, "lies_below_the_elements_reference": true, "structure_is_from": "the Materials Project"}], "energy_above_that_mixture_meV_per_atom": 17}, "structure": {"cell": {"a": 4.532, "c": 13.25}, "sites": [["Ta", "4e", 0, 0, 0.2493], ["Ta", "8g", 0, 0.5, 0.1187], ["Re", "2a", 0, 0, 0], ["Tc", "2b", 0, 0, 0.5]], "relaxed_in": "r²SCAN", "before_relaxation": {"source": "a calculated one from the Alexandria database", "space_group": "I4/mmm", "cell": {"a": 4.561, "c": 13.235}, "sites": [["Ta", "4e", 0, 0, 0.2495], ["Ta", "8g", 0, 0.5, 0.1197], ["Re", "2a", 0, 0, 0], ["Tc", "2b", 0, 0, 0.5]]}}, "notes_on_the_results": {"notes": ["The relaxed crystal is itself among the listed phases, one from Alexandria.", "No lower state came from starting with parallel or opposed spins."]}, "run_times": {"relaxation_and_ground_state": ["The learned potential PET-MAD, first guess at the structure, which DFT may not use (8 atoms): 13 s on 4 vCPUs (AMD EPYC).", "r²SCAN single point, 11 runs: from 7 s (8 atoms, 243 k-points, light settings) to 40 s (16 atoms, 128 k-points, spin-polarised, light settings) on 4 vCPUs (Intel Xeon), summing to 2.7 min.", "r²SCAN single point, 2 runs (16 atoms, spin-polarised, light settings): 16 s (128 k-points) and 19 s (144 k-points) on 16 vCPUs (Intel Xeon).", "r²SCAN relaxation (8 atoms, 256 k-points, 5 steps): 17 s on 4 vCPUs (Intel Xeon).", "r²SCAN relaxation (8 atoms, 800 k-points, 5 steps): 12 s on 16 vCPUs (Intel Xeon).", "r²SCAN single point with band energies (8 atoms, 400 k-points, bands at 153 k-points): 18 s on 4 vCPUs (Intel Xeon).", "r²SCAN single point with density of states (8 atoms, 147 k-points, 1,176-point k-mesh for the density of states): 15 s on 4 vCPUs (Intel Xeon).", "r²SCAN+SOC single point with density of states (8 atoms, 147 k-points, 1,176-point k-mesh for the density of states): 26 s on 16 vCPUs (Intel Xeon).", "Together these used 35 vCPU-minutes."]}}